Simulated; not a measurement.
{"formula": "NbMo", "space_group": "Pm-3m", "property": "optical response and colour of a metal", "method": {"name": "r²SCAN", "program": "dft", "known_error": "In our tests on 21 metals, its reflectance near 633 nm missed the measured one by 4 percentage points in the median, but by 19 to 28 in copper, TiN and AuAl₂, and in an earlier test by 38 in VN."}, "notes": ["The spectrum is that of independent particles, without local fields or spin–orbit coupling. The free electrons' damping isn't calculated, but taken as 0.1 eV. The transitions between bands are smeared by 0.1 eV, and their lifetimes, which would smooth peaks and dips, are left out.", "A reflectance is a flat surface's at normal incidence, and the colour is that of its mirror reflection in daylight. They and ε are means over polarisations. The film is free-standing and has that mean ε, and the sunlight is AM1.5G. The sphere is far smaller than the wavelength, and a value for a range is a mean over photon energy. The dip is the lowest clear local minimum from 390 to 750 nm, and its place is only rough.", "The lowest plasmon is taken as the first energy at which ε₁ rises through zero with an ε₂ under 2, or under 5 if that zero is sharp. The strongest peak of energy loss can lie far higher. Over 8 eV ε₁ often grazes zero, so the plasmon can be many eV wide, and another zero could have counted. Its energy hasn't been tested against measurement."], "values": {"unscreened_plasma_energy_of_free_electrons_eV": 8.37, "lowest_plasmon_eV": 11.0, "interband_onset_eV": null, "reflectance_percent": {"450 nm": 57, "550 nm": 53, "633 nm": 57, "650 nm": 58}, "permittivity_at_633_nm": {"ε1": -3.3, "ε2": 20}, "dip_in_reflectance": {"wavelength_nm": 530, "reflectance_percent": 53}, "interband_ε2": {"0.5 eV": 47, "0.75 eV": 32, "1 eV": 27, "1.25 eV": 29, "1.5 eV": 27, "2 eV": 19, "3 eV": 21, "5 eV": 21}, "plasmonic_quality_−ε1/ε2_at_633_nm": 0.17, "colour_CIELAB": {"L*": 79, "a*": 3, "b*": -3, "C*": 4}, "sunlight_absorbed_by_an_opaque_piece_percent": 32, "daylight_through_a_10_nm_film_percent": 20, "absorption_of_a_small_sphere_in_water_um2_per_um3": {"400 to 700 nm": 12, "700 to 1350 nm": 3.8}, "mean_interband_ε2_from_800_to_2500_nm": 31}, "structure": {"cell": {"a": 3.219}, "sites": [["Nb", "1a", 0, 0, 0], ["Mo", "1b", 0.5, 0.5, 0.5]], "relaxed_in": "r²SCAN", "starting_structure": "a calculated one from the Open Quantum Materials Database"}, "ground_state": {"method": "r²SCAN", "program": "dft", "energy_above_hull_meV_per_atom": 0, "magnetic_order": "none"}, "notes_on_the_results": {"notes": ["The mean ε₁ first rises through zero at 2.15 eV, but with an ε₂ of 21 that is too damped to count as a plasmon. The lowest zero that is sharp, or has little loss, is the plasmon at 11.00 eV.", "Up to 8 eV, the mean ε₂ of the transitions between bands has local peaks of 25 at 2.6 eV and 26 at 4.0 eV. It is already over 1 at 0.3 eV, the lowest energy that is looked at, so no onset is given. A clear window, in which it stays under 1 just above the plasmon, is looked for only where the plasmon lies under 5 eV.", "Between 0.5 and 5 eV, a small sphere of it in water absorbs with its most prominent peak at 3.36 eV, where its cross-section for each volume is 19 μm² per μm³ and ε is 0.83 + 18i. By 5 eV that cross-section has risen further, to 25. The sphere's plasmon needs ε₁ near −3.5 and a small ε₂."]}, "run_times": {"this_property": ["r²SCAN single point with independent-particle optics (2 atoms, 2,048 k-points, 35 bands, k·p interpolation between the k-points): 21 s on 4 vCPUs (Intel Xeon)."]}}